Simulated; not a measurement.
{"material": "amorphous Si₆₈Ca₂₅Zr₇ oxynitride with 5% N", "nominal_atomic_percent": {"Ca": 9.23, "N": 3.15, "O": 59.91, "Si": 25.12, "Zr": 2.59}, "how_its_cells_were_made": "The learned potential PET-MAD-S 1.6 cooled 6 melts of about 100 atoms (starting temperature 3700 to 4100 K) at 82 to 90 K/ps, with its pressure corrected to DFT's, to 45% of their starting temperature, and then to 300 K in a few ps. VASP, in r²SCAN+rVV10 without spin, then relaxed each glass's atoms and volume at 0 K. Springs kept the hot anions from pairing. So fast a quench leaves more disorder than a real glass has, and the composition may really crystallise or unmix.", "cell": "Number 3 of 6. One cell's values scatter about the glass's.", "atoms_in_the_cell": {"Ca": 9, "N": 4, "O": 59, "Si": 25, "Zr": 3}, "structure": {"method": "A learned potential's quench, last relaxed in r²SCAN+rVV10 by our DFT code.", "cubic_cell_side_angstrom": 11.087, "positions_angstrom": {"Ca": [[4.3, 8.02, 3.08], [0.36, 2.62, 5.77], [8.13, 1.74, 2.24], [3.6, 1.57, 5.81], [1.4, 7.4, 6.31], [6.93, 1.16, 5.46], [7.08, 6.28, 3.06], [8.75, 1.75, 9.12], [8.21, 6.92, 6.25]], "N": [[4.33, 10.16, 8.06], [2.12, 4.57, 10.81], [2.02, 2.93, 2.04], [10.49, 5.46, 9.78]], "O": [[4.3, 6.35, 10.66], [5.54, 3.57, 10.88], [8.28, 6.76, 8.62], [1.77, 1.48, 4.31], [8.71, 9.88, 10.81], [7.41, 8.33, 4.05], [5.28, 7.98, 6.42], [1.49, 4.78, 3.57], [8.76, 10.23, 2.37], [2.46, 0.38, 1.7], [2.33, 3.45, 6.47], [2.37, 9.12, 0.6], [5.54, 1.37, 1.11], [10.49, 8.63, 1.05], [2.32, 7.31, 4.17], [10.25, 8.12, 9.42], [11.01, 10.91, 0.94], [1.71, 5.37, 8.23], [8.26, 2.58, 4.41], [10.7, 2.09, 2.28], [0.71, 2.21, 10.88], [9.96, 8.35, 3.64], [0.53, 6.8, 2.32], [3.32, 2.16, 10.88], [8.36, 4.13, 2.33], [6.76, 3.93, 8.55], [5.75, 7.29, 1.56], [8.41, 5.33, 4.68], [5.17, 10.67, 5.53], [5.53, 2.75, 6.42], [4.55, 10.18, 2.1], [4.23, 10.57, 10.67], [6.26, 8.05, 10.1], [5.96, 5.46, 6.66], [10.5, 3.79, 4.01], [9.23, 1.4, 0.24], [1.93, 0.28, 7.51], [9.02, 6.68, 1.69], [2.99, 9.24, 6.26], [6.9, 5.69, 10.87], [10.95, 4.44, 1.42], [6.59, 0.5, 3.29], [4.2, 4.23, 8.17], [1.84, 8.82, 8.55], [8.23, 3.61, 10.54], [10.45, 6.68, 7.14], [4.12, 1.44, 3.35], [3.39, 6.0, 6.44], [8.84, 10.4, 4.99], [8.38, 9.08, 7.26], [2.96, 6.3, 1.83], [6.73, 10.4, 9.15], [10.66, 10.43, 6.92], [5.14, 6.38, 4.33], [10.83, 1.82, 7.87], [8.34, 0.66, 7.17], [1.67, 6.89, 10.46], [0.29, 10.76, 9.46], [5.36, 1.38, 9.48]], "Si": [[1.84, 6.25, 3.09], [8.85, 3.99, 3.93], [10.74, 1.45, 0.78], [0.51, 3.63, 2.71], [8.61, 9.33, 3.78], [5.62, 4.01, 7.39], [3.35, 10.34, 0.93], [4.91, 2.09, 10.86], [5.21, 10.82, 9.36], [4.67, 9.5, 6.48], [5.77, 6.92, 0.02], [4.9, 6.45, 5.89], [2.05, 2.99, 0.35], [2.5, 1.54, 2.88], [2.68, 9.92, 7.75], [9.61, 10.05, 1.0], [10.25, 7.56, 2.25], [1.07, 5.44, 9.75], [9.04, 10.42, 6.63], [5.24, 0.56, 2.52], [9.92, 6.67, 8.67], [0.33, 0.35, 7.99], [2.88, 4.67, 7.33], [6.81, 4.23, 10.15], [2.87, 6.05, 0.23]], "Zr": [[0.79, 9.02, 10.33], [9.32, 4.97, 0.58], [7.94, 8.78, 9.31]]}}, "density": {"method": "The volume that VASP's r²SCAN+rVV10 gave after the learned potential's quench.", "known_error": "It was 4% from the measured density (root mean square) in 45 oxide glasses and dense films.", "g_per_cm3": 2.85}, "thermal_conductivity": {"method": "Calculated by the harmonic theory of Allen and Feldman, in r²SCAN+rVV10 without spin, by our plane-wave PAW DFT code. That relaxed the cell's atoms again at its volume, to 0.003 eV/Å, and found its force constants by perturbation theory, at 500 eV and Γ. They were interpolated to 4×4×4 wavevectors, with the long-ranged forces of the Born charges. A mode's diffusivity sums its couplings to the others by the heat flux, and we gave that sum's delta function a Gaussian's standard deviation of 1.4 meV, which is four spacings of the lower half of the modes. The modes have Bose–Einstein statistics, and the structure is frozen at every temperature. Anharmonicity, the long free paths of sound waves, any electrons' heat and a film's interfaces are left out.", "known_error": "It usually reads low, and it failed its check on films. For about 55 bulk oxide glasses at room temperature, it gave a median 0.8 of the measured value, and 0.65 to 1.1 for eight in ten. About a quarter of those were measured as diffusivities, which we multiplied by our own heat capacities. For 19 oxide and nitride films the median was 0.8 too, but that range was 0.5 to 1.6, and it predicted the changes between one laboratory's films no better than assuming none. In–Zn and In–Ga–Zn oxides read 0.45 to 0.75, and no oxide of Hf or Zr could be checked. Other temperatures are nearly unchecked, and the cold values can be much lower still, as Si₃N₄'s was at 100 K.", "cautions": ["Some of these results are doubtful; see the notes after them."], "at_300_k_w_per_m_k": 0.805, "along_x_y_and_z_at_300_k_w_per_m_k": [0.838, 0.788, 0.788], "by_temperature_w_per_m_k": {"100 K": 0.444, "150 K": 0.592, "200 K": 0.688, "250 K": 0.755, "300 K": 0.805, "400 K": 0.873, "500 K": 0.916, "600 K": 0.944}, "notes_on_the_results": {"cautions": ["In this cell, some interpolated modes away from Γ are imaginary, and are left out.", "In this cell, halving or doubling the Gaussian changes the value at 100 K by 12%."]}}, "dielectric_response": {"method": "Perturbation theory in r²SCAN+rVV10 by our DFT code, on a shifted 2×2×2 mesh, with the ions' part from the harmonic modes at Γ. One soft mode can dominate that part in a cell.", "known_error": "These weren't themselves checked against measurements. In 356 oxide cells both constants were a median 2% above those of a method in VASP, whose static constant erred by about 25% against measured oxides. That one was 1.6 to 1.8 times too high for five of nine films with much La or Zr, and only 0.4 to 0.6 of the four highest measured constants, those of Nb₂O₅, SrTa₂O₆, LaLuO₃ and a bismuth borate.", "electronic_dielectric_constant": 2.71, "static_dielectric_constant": 9.57, "mean_born_charges_e": {"Ca": 2.43, "N": -2.09, "O": -1.8, "Si": 3.17, "Zr": 4.55}}, "run_times": ["r²SCAN+rVV10 relaxation, perturbation theory with a field and Allen–Feldman sums in our DFT code (100 atoms): 449 s on 16 vCPUs (AMD EPYC)."]}